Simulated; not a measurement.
{"formula": "HfMnCo4", "space_group": "F-43m", "property": "electric field gradients and quadrupole couplings", "method": {"name": "r²SCAN", "program": "dft", "known_error": "In our tests on 74 crystals, none a known magnet or with a U, 83 quadrupole couplings lay typically 10% from the measured ones, but small ones can be far off, and in four salts with nearly degenerate d orbitals Fe's Mössbauer splittings were mostly 1.6 to 3 times too large."}, "notes": ["The gradients are for atoms at rest. Vzz is the tensor's principal value of largest size. A coupling is the size of eQVzz/h, for the isotope's tabulated quadrupole moment Q (Stone, IAEA, INDC(NDS)-0833, 2021).", "Spin–orbit coupling is left out, which can move the gradients at and beside Hf. In our tests it moved some heavy elements' by next to nothing, and Bi's in Bi₂Se₃ by over half.", "The gradients are those of the magnetic state, whose order, uneven filling of the orbitals or slight distortion can give a site a gradient or an asymmetry that the structure's symmetry forbids. Where it makes a site's atoms differ, the largest is given. An NQR line leaves out the hyperfine field of that order, which would split it.", "The remaining notes are on the crystal's structure and ground state.", "r²SCAN can give a metal moments that are too large, or that the real one lacks, and can choose the wrong order."], "values": {"sites": {"Hf": {"Vzz_1e21_V_per_m2": 0.0}, "Mn": {"Vzz_1e21_V_per_m2": 0.0}, "Co": {"Vzz_1e21_V_per_m2": -4.15, "asymmetry": 0.0, "Vzz_axis": "along ⟨111⟩", "isotope": "59Co", "quadrupole_coupling_size_MHz": 42.1, "highest_NQR_line_MHz": 9.02}}}, "structure": {"cell": {"a": 6.754}, "sites": [["Hf", "4a", 0, 0, 0], ["Mn", "4c", 0.25, 0.25, 0.25], ["Co", "16e", 0.6247, 0.6247, 0.6247]], "relaxed_in": "r²SCAN", "starting_structure": "a calculated one from the Open Quantum Materials Database"}, "ground_state": {"method": "r²SCAN", "program": "dft", "energy_above_hull_meV_per_atom": 0, "magnetic_order": "ferromagnetic"}, "notes_on_the_results": {"notes": ["Among the atoms of Co, Vzz lies along 4 different directions.", "By Löwdin's projections, Co's d orbitals hold 7.79 electrons, and dxy + dx²−y² − (dxz + dyz)/2 − dz² is +0.03, with z along the axis of Vzz. These counts move charge from anions to cations, so they compare only between sites with like neighbours, and to about 0.03 electron. A positive imbalance makes Vzz more positive, but uneven p orbitals, which aren't counted, often outweigh it."]}, "run_times": {"this_property": ["r²SCAN single point with electric field gradients, 2 runs (6 atoms, spin-polarised): 57 s (13×13×13 k-mesh) and 1.8 min (17×17×17 k-mesh) on 4 vCPUs (AMD EPYC).", "r²SCAN single point (6 atoms, 11×11×11 k-mesh, spin-polarised): 45 s on 4 vCPUs (AMD EPYC).", "Together these used 14 vCPU-minutes."]}}